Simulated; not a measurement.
{"formula": "VO2", "space_group": "Pbca", "property": "infrared spectrum", "method": {"name": "r²SCAN+U (U = 1 eV on V), from the harmonic vibrations at Γ and the Born charges, with those charges from Berry phases, and with the electronic permittivity in HSE06", "program": "dft", "known_error": "In our tests of r²SCAN on 200 measured infrared and Raman lines of 41 crystals, half of the frequencies were within 1.6% and nine in ten within 7%, soft ones worst, but no intensity was compared with a measurement; none of those tests was on a magnet."}, "notes": ["In our tests HSE06's electronic permittivity was 5% below the measured one in MnO, and 7 to 25% below PBEsol+U's in four oxides.", "By symmetry, the optical modes are 9Ag + 9B1g + 9B2g + 9B3g, seen in Raman spectra alone; 8B1u + 8B2u + 8B3u, seen in infrared spectra alone; and 9Au, seen in neither.", "Only a few kinds of bond are examined in naming a mode's motion, so it may also stretch others.", "The lines are at their harmonic, transverse frequencies. Stability away from Γ wasn't calculated. Intensities are areas, averaged over directions and for a mole of the formula as it's written. A relative one has the largest as 100, and is null where symmetry forbids the line. Brackets give the direction of the field that is absorbed. Only the main shares of the kinetic energy are given.", "The remaining notes are on the crystal's structure and ground state.", "A real form can lie above another if it is made at high pressure or temperature. DFT can also misrank two forms, as r²SCAN puts rutile above anatase, and hcp Co above bcc.", "r²SCAN+U can choose the wrong magnetic order, or give one to a crystal that really has none.", "A U can give moments to a compound with one d electron that really has none, as it does the metal SrVO₃, and VO₂, whose ions really pair."], "caution": "Some of these results are doubtful; see the notes after them.", "structure": {"cell": {"a": 5.109, "b": 9.061, "c": 5.32}, "sites": [["V", "8c", 0.1469, 0.129, 0.0916], ["O", "8c", 0.0299, 0.7267, 0.1196], ["O", "8c", 0.1925, 0.5071, 0.3641]], "relaxed_in": "r²SCAN+U (U = 1 eV on V)", "starting_structure": "a calculated one from the Materials Project"}, "values": {"infrared_active_lines": 24, "strongest_line_cm-1": 289, "its_intensity_km_per_mol": 756, "total_intensity_km_per_mol": 4885, "highest_polar_longitudinal_frequency_cm-1": 893, "lines": [{"frequency_cm-1": 133, "symmetry": "Au", "relative_intensity": null, "raman_active": false, "kinetic_energy": "V 61%, O 39%"}, {"frequency_cm-1": 137, "symmetry": "Ag", "relative_intensity": null, "raman_active": true, "kinetic_energy": "V 58%, O 42%"}, {"frequency_cm-1": 157, "symmetry": "B1u (∥ c)", "relative_intensity": 11, "raman_active": false, "kinetic_energy": "O 99%"}, {"frequency_cm-1": 173, "symmetry": "B2g", "relative_intensity": null, "raman_active": true, "kinetic_energy": "V 75%, O 25%"}, {"frequency_cm-1": 188, "symmetry": "B2u (∥ b)", "relative_intensity": 9, "raman_active": false, "kinetic_energy": "V 57%, O 43%"}, {"frequency_cm-1": 195, "symmetry": "B1g", "relative_intensity": null, "raman_active": true, "kinetic_energy": "O 62%, V 38%"}, {"frequency_cm-1": 199, "symmetry": "B3g", "relative_intensity": null, "raman_active": true, "kinetic_energy": "V 94%"}, {"frequency_cm-1": 201, "symmetry": "B1u (∥ c)", "relative_intensity": 8, "raman_active": false, "kinetic_energy": "V 86%"}, {"frequency_cm-1": 206, "symmetry": "Ag", "relative_intensity": null, "raman_active": true, "kinetic_energy": "V 59%, O 41%"}, {"frequency_cm-1": 215, "symmetry": "Ag", "relative_intensity": null, "raman_active": true, "kinetic_energy": "V 55%, O 45%"}, {"frequency_cm-1": 233, "symmetry": "B2g", "relative_intensity": null, "raman_active": true, "kinetic_energy": "O 66%, V 34%"}, {"frequency_cm-1": 239, "symmetry": "B3u (∥ a)", "relative_intensity": 4, "raman_active": false, "kinetic_energy": "O 75%, V 25%"}, {"frequency_cm-1": 255, "symmetry": "Au", "relative_intensity": null, "raman_active": false, "kinetic_energy": "V 52%, O 48%"}, {"frequency_cm-1": 256, "symmetry": "B1g", "relative_intensity": null, "raman_active": true, "kinetic_energy": "V 59%, O 41%"}, {"frequency_cm-1": 271, "symmetry": "B3g", "relative_intensity": null, "raman_active": true, "kinetic_energy": "O 90%"}, {"frequency_cm-1": 280, "symmetry": "B3u (∥ a)", "relative_intensity": 33, "raman_active": false, "kinetic_energy": "O 58%, V 42%"}, {"frequency_cm-1": 283, "symmetry": "B2g", "relative_intensity": null, "raman_active": true, "kinetic_energy": "O 83%, V 17%"}, {"frequency_cm-1": 289, "symmetry": "B3u (∥ a)", "relative_intensity": 2, "raman_active": false, "kinetic_energy": "V 70%, O 30%"}, {"frequency_cm-1": 289, "symmetry": "Ag", "relative_intensity": null, "raman_active": true, "kinetic_energy": "O 94%"}, {"frequency_cm-1": 289, "symmetry": "B2u (∥ b)", "relative_intensity": 100, "raman_active": false, "kinetic_energy": "O 62%, V 38%"}, {"frequency_cm-1": 291, "symmetry": "Au", "relative_intensity": null, "raman_active": false, "kinetic_energy": "V 62%, O 38%"}, {"frequency_cm-1": 292, "symmetry": "B1g", "relative_intensity": null, "raman_active": true, "kinetic_energy": "V 75%, O 25%"}, {"frequency_cm-1": 323, "symmetry": "Au", "relative_intensity": null, "raman_active": false, "kinetic_energy": "O 53%, V 47%"}, {"frequency_cm-1": 327, "symmetry": "B3g", "relative_intensity": null, "raman_active": true, "kinetic_energy": "V 75%, O 25%"}, {"frequency_cm-1": 328, "symmetry": "B2u (∥ b)", "relative_intensity": 8, "raman_active": false, "kinetic_energy": "O 62%, V 38%", "motion": "stretches V–O"}, {"frequency_cm-1": 329, "symmetry": "B1u (∥ c)", "relative_intensity": 49, "raman_active": false, "kinetic_energy": "O 75%, V 25%"}, {"frequency_cm-1": 334, "symmetry": "B1g", "relative_intensity": null, "raman_active": true, "kinetic_energy": "O 52%, V 48%"}, {"frequency_cm-1": 340, "symmetry": "B3u (∥ a)", "relative_intensity": 13, "raman_active": false, "kinetic_energy": "O 72%, V 28%"}, {"frequency_cm-1": 344, "symmetry": "Au", "relative_intensity": null, "raman_active": false, "kinetic_energy": "O 96%"}, {"frequency_cm-1": 351, "symmetry": "B3g", "relative_intensity": null, "raman_active": true, "kinetic_energy": "O 52%, V 48%"}, {"frequency_cm-1": 358, "symmetry": "B1u (∥ c)", "relative_intensity": 15, "raman_active": false, "kinetic_energy": "O 86%"}, {"frequency_cm-1": 365, "symmetry": "Au", "relative_intensity": null, "raman_active": false, "kinetic_energy": "O 55%, V 45%"}, {"frequency_cm-1": 366, "symmetry": "B2u (∥ b)", "relative_intensity": 0, "raman_active": false, "kinetic_energy": "V 65%, O 35%"}, {"frequency_cm-1": 373, "symmetry": "Ag", "relative_intensity": null, "raman_active": true, "kinetic_energy": "O 84%, V 16%", "motion": "stretches V–O"}, {"frequency_cm-1": 373, "symmetry": "B2g", "relative_intensity": null, "raman_active": true, "kinetic_energy": "V 80%, O 20%"}, {"frequency_cm-1": 380, "symmetry": "B1g", "relative_intensity": null, "raman_active": true, "kinetic_energy": "O 91%"}, {"frequency_cm-1": 393, "symmetry": "B2g", "relative_intensity": null, "raman_active": true, "kinetic_energy": "O 68%, V 32%"}, {"frequency_cm-1": 393, "symmetry": "B1g", "relative_intensity": null, "raman_active": true, "kinetic_energy": "O 72%, V 28%"}, {"frequency_cm-1": 404, "symmetry": "B3g", "relative_intensity": null, "raman_active": true, "kinetic_energy": "O 64%, V 36%"}, {"frequency_cm-1": 408, "symmetry": "B1u (∥ c)", "relative_intensity": 23, "raman_active": false, "kinetic_energy": "V 81%, O 19%"}, {"frequency_cm-1": 412, "symmetry": "Ag", "relative_intensity": null, "raman_active": true, "kinetic_energy": "O 61%, V 39%", "motion": "stretches V–O"}, {"frequency_cm-1": 415, "symmetry": "B2u (∥ b)", "relative_intensity": 15, "raman_active": false, "kinetic_energy": "O 91%"}, {"frequency_cm-1": 417, "symmetry": "B3u (∥ a)", "relative_intensity": 35, "raman_active": false, "kinetic_energy": "O 82%, V 18%"}, {"frequency_cm-1": 444, "symmetry": "B3u (∥ a)", "relative_intensity": 15, "raman_active": false, "kinetic_energy": "O 69%, V 31%", "motion": "stretches V–O"}, {"frequency_cm-1": 463, "symmetry": "B3g", "relative_intensity": null, "raman_active": true, "kinetic_energy": "O 94%"}, {"frequency_cm-1": 463, "symmetry": "Ag", "relative_intensity": null, "raman_active": true, "kinetic_energy": "O 61%, V 39%"}, {"frequency_cm-1": 467, "symmetry": "B2g", "relative_intensity": null, "raman_active": true, "kinetic_energy": "O 70%, V 30%"}, {"frequency_cm-1": 502, "symmetry": "B2g", "relative_intensity": null, "raman_active": true, "kinetic_energy": "O 91%", "motion": "stretches V–O"}, {"frequency_cm-1": 506, "symmetry": "B2u (∥ b)", "relative_intensity": 27, "raman_active": false, "kinetic_energy": "O 96%", "motion": "stretches V–O"}, {"frequency_cm-1": 509, "symmetry": "B1u (∥ c)", "relative_intensity": 35, "raman_active": false, "kinetic_energy": "O 88%", "motion": "stretches V–O"}, {"frequency_cm-1": 521, "symmetry": "Au", "relative_intensity": null, "raman_active": false, "kinetic_energy": "O 96%", "motion": "stretches V–O"}, {"frequency_cm-1": 528, "symmetry": "B3g", "relative_intensity": null, "raman_active": true, "kinetic_energy": "O 79%, V 21%", "motion": "stretches V–O"}, {"frequency_cm-1": 529, "symmetry": "B1g", "relative_intensity": null, "raman_active": true, "kinetic_energy": "O 86%", "motion": "stretches V–O"}, {"frequency_cm-1": 548, "symmetry": "B2u (∥ b)", "relative_intensity": 87, "raman_active": false, "kinetic_energy": "O 80%, V 20%", "motion": "stretches V–O"}, {"frequency_cm-1": 560, "symmetry": "B2g", "relative_intensity": null, "raman_active": true, "kinetic_energy": "O 80%, V 20%", "motion": "stretches V–O"}, {"frequency_cm-1": 576, "symmetry": "Ag", "relative_intensity": null, "raman_active": true, "kinetic_energy": "O 90%", "motion": "stretches V–O"}, {"frequency_cm-1": 581, "symmetry": "B3u (∥ a)", "relative_intensity": 46, "raman_active": false, "kinetic_energy": "O 93%", "motion": "stretches V–O"}, {"frequency_cm-1": 590, "symmetry": "Au", "relative_intensity": null, "raman_active": false, "kinetic_energy": "O 87%", "motion": "stretches V–O"}, {"frequency_cm-1": 592, "symmetry": "B3g", "relative_intensity": null, "raman_active": true, "kinetic_energy": "O 95%", "motion": "stretches V–O"}, {"frequency_cm-1": 612, "symmetry": "B1u (∥ c)", "relative_intensity": 0, "raman_active": false, "kinetic_energy": "O 98%", "motion": "stretches V–O"}, {"frequency_cm-1": 644, "symmetry": "B1g", "relative_intensity": null, "raman_active": true, "kinetic_energy": "O 95%", "motion": "stretches V–O"}, {"frequency_cm-1": 681, "symmetry": "B1u (∥ c)", "relative_intensity": 85, "raman_active": false, "kinetic_energy": "O 82%, V 18%", "motion": "stretches V–O"}, {"frequency_cm-1": 688, "symmetry": "Au", "relative_intensity": null, "raman_active": false, "kinetic_energy": "O 89%", "motion": "stretches V–O"}, {"frequency_cm-1": 727, "symmetry": "Ag", "relative_intensity": null, "raman_active": true, "kinetic_energy": "O 81%, V 19%", "motion": "stretches V–O"}, {"frequency_cm-1": 764, "symmetry": "B1g", "relative_intensity": null, "raman_active": true, "kinetic_energy": "O 76%, V 24%", "motion": "stretches V–O"}, {"frequency_cm-1": 775, "symmetry": "B3g", "relative_intensity": null, "raman_active": true, "kinetic_energy": "O 96%", "motion": "stretches V–O"}, {"frequency_cm-1": 803, "symmetry": "B2g", "relative_intensity": null, "raman_active": true, "kinetic_energy": "O 97%", "motion": "stretches V–O"}, {"frequency_cm-1": 811, "symmetry": "B2u (∥ b)", "relative_intensity": 23, "raman_active": false, "kinetic_energy": "O 92%", "motion": "stretches V–O"}, {"frequency_cm-1": 843, "symmetry": "B3u (∥ a)", "relative_intensity": 2, "raman_active": false, "kinetic_energy": "O 84%, V 16%", "motion": "stretches V–O"}]}, "ground_state": {"method": "r²SCAN+U", "program": "dft", "energy_above_hull_meV_per_atom": 6, "magnetic_order": "ferromagnetic"}, "notes_on_the_results": {"notes": ["The second strongest line, at 548 cm⁻¹, is 87% as strong as the strongest, so a small error could make them change places.", "The Born charges, as means over directions and each element's atoms, are 5.19 for V and −2.59 for O. A line's dipole needn't follow from the mean Born charges, since their principal values run from 4.01 to 6.32 for V and from −4.77 to −0.90 for O.", "The remaining notes are on the crystal's structure and ground state.", "The crystal lies 6 meV per atom above another structure of this formula, one from our own calculations in space group P2_1/c.", "The gap depends on the magnetic order: on the k-points of the final runs in r²SCAN+U, an order with opposed spins at +15.6 meV per V has a gap about 0.6 eV wider than the given order's."]}, "run_times": {"this_property": ["r²SCAN+U finite-difference Γ-point phonons with their ground state (24 atoms, 150 k-points, spin-polarised): 19 min on 16 vCPUs (AMD EPYC).", "r²SCAN+U single point with Berry-phase polarisation, 19 runs (24 atoms, 224 k-points, spin-polarised): 2.0 to 7.4 min each on 16 vCPUs (AMD EPYC), summing to 80 min.", "HSE06 single point (24 atoms, 36 k-points, spin-polarised): 3.9 min on 16 vCPUs (AMD EPYC).", "HSE06 DFPT permittivity and Born charges with their ground state (24 atoms, 36 k-points, 144-point k-mesh for the field's response in a reduced basis, 18-point k-mesh for the exact exchange in that response, spin-polarised): 2.5 h on 32 vCPUs (AMD EPYC).", "Together these used 109 vCPU-hours."]}}